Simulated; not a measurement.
{"formula": "ZnGeAs2", "space_group": "I-42d", "property": "relaxed structure and ground state", "method": {"name": "B3LYP", "program": "dft", "in_general": "The crystal is relaxed with density functional theory in a plane-wave PAW code, using B3LYP, a hybrid functional that was fitted to molecules, with a fifth of exact exchange, with spin. DFT starts from a learned potential's guess (PET-MAD or PET-OMat) where that lies near the starting structure, and from the starting structure too where the guess goes far. A few collinear magnetic orders are tried wherever a moment survives, and the relaxation keeps the starting symmetry unless such an order lowers it. All this is at 0 K, for perfectly ordered crystals, without zero-point energy, spin–orbit coupling, a Hubbard U or long-range dispersion forces. Here r²SCAN relaxes each crystal first and searches its magnetic orders. B3LYP then relaxes it again on a coarser k-mesh, and its energy is corrected to the usual mesh by the change that r²SCAN shows between the two. In HSE06, where we tested it, that leaves an error of about 2 meV per atom in an insulator, and up to 20 in a metal. Where both functionals give a crystal no moments and a gap of over 0.15 eV, and r²SCAN shows that the coarser mesh displaces its structure, that is corrected in the same way."}, "values": {"volume_Å3_per_atom": 23.84, "density_g_per_cm3": 5.01, "formation_energy_eV_per_atom": -0.236, "band_gap_eV": 0.77, "least_direct_gap_eV": 0.77, "magnetic_order": "none"}, "structure": {"cell": {"a": 5.783, "c": 11.405}, "sites": [["Zn", "4a", 0, 0, 0], ["Ge", "4b", 0, 0, 0.5], ["As", "8d", 0.2533, 0.25, 0.125]], "relaxed_in": "B3LYP", "starting_structure": "a measured one from the Crystallography Open Database", "before_relaxation": {"space_group": "I-42d", "cell": {"a": 5.67, "c": 11.15}, "sites": [["Zn", "4a", 0, 0, 0], ["Ge", "4b", 0, 0, 0.5], ["As", "8d", 0.264, 0.25, 0.125]]}}, "measured": ["Measured at an unlisted temperature: a = 5.670 Å and c = 11.150 Å (Pfister, Acta Crystallographica 11, 221, 1958; COD 2310650). The relaxed volume is 6.4% larger. In the measured cell, the relaxed fractional coordinates put every atom within 0.07 Å of its measured place."], "notes_on_the_results": {"notes": ["Relaxed ZnGeAs₂: space group I-42d, 8 atoms in the primitive cell, 23.84 Å³ per atom, 5.01 g/cm³", "Neighbours: Zn has 4 As at 2.50 Å [ZnAs₄ tetrahedron]. Ge has 4 As at 2.48 Å [GeAs₄ tetrahedron]. As has 2 Ge at 2.48 Å and 2 Zn at 2.50 Å.", "Formation energy: −0.236 eV per atom, from hcp Zn (space group P6_3/mmc), Ge (space group Fd-3m) and grey As (space group R-3m).", "Magnetism: no moments.", "r²SCAN had relaxed the crystal to 22.53 Å³ per atom.", "Band gap (B3LYP): 0.77 eV, direct, at Γ. On this structure r²SCAN's gap is 0.26 eV, and direct."]}, "run_times": {"this_calculation": ["r²SCAN single point, 7 runs (8 atoms): from 6 s (75 k-points) to 38 s (75 k-points, spin-polarised) on 4 vCPUs (Intel Xeon), summing to 2.6 min.", "r²SCAN relaxation (8 atoms, 5×5×5 k-mesh, 3 steps): 27 s on 4 vCPUs (Intel Xeon).", "B3LYP relaxation, 2 runs (8 atoms, 4 steps): 3.6 min (128 k-points) and 7.1 min (75 k-points) on 16 vCPUs (Intel Xeon).", "r²SCAN single point with band energies, 3 runs (8 atoms, 147 k-points): from 24 s (bands at 3 k-points) to 26 s (bands at 70 k-points) on 4 vCPUs (Intel Xeon), summing to 74 s.", "B3LYP single point (8 atoms, 75 k-points): 68 s on 16 vCPUs (Intel Xeon).", "B3LYP single point with band energies, 2 runs (8 atoms, 75 k-points): 55 s (bands at 2 k-points) and 2.5 min (bands at 3 k-points) on 16 vCPUs (Intel Xeon).", "Together these used 4.4 vCPU-hours."]}}